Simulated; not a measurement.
{"formula": "InAs", "space_group": "P6_3mc", "property": "point defect", "of": {"defect": "Ni on In's site"}, "method": {"name": "HSE06 supercell at one k-point, with the atoms held where r²SCAN+rVV10 left them after a search in PBEsol, and corrected for its size", "program": "VASP 6.6.1, with our DFT code for the band gap and the permittivities, our DFT code for the step to the valence-band top, and pydefect 0.10.1 for the correction", "known_error": "Twelve levels of V to Ni in five semiconductors, none an oxide or halide, lay 0.2 eV too near the valence band on average and up to 0.75. Any check of this hybrid's levels against measurement, here or in the notes, used r²SCAN's step from the supercell's highest filled level to the valence-band top. None was repeated with the hybrid's own step, which is used here. That step is calculated in our DFT code, and is taken to be the same in VASP."}, "notes": ["Where Ni has a partly filled d or f shell, its levels are less sure, since its structures and spins are r²SCAN's, and a hybrid too can misplace such a shell.", "Only the nearest neighbours are listed, so longer bonds may be left out."], "caution": "Some of these results are doubtful; see the notes after them.", "structure": {"cell": {"a": 4.291, "c": 7.054}, "sites": [["In", "2b", "1/3", "2/3", 0], ["As", "2b", "1/3", "2/3", 0.3743]], "relaxed_in": "r²SCAN+rVV10", "starting_structure": "a calculated one from the Open Quantum Materials Database"}, "values": {"host_band_gap_eV": 0.47, "stable_charges": [0, -1], "further_charges_may_be_stable": true, "transition_levels": [{"charges": "0/-1", "above_valence_band_eV": null, "below_conduction_band_eV": null}]}, "ground_state": {"method": "r²SCAN+rVV10", "program": "our DFT code", "energy_above_hull_meV_per_atom": 7, "magnetic_order": "none"}, "notes_on_the_results": {"notes": ["Charges from +3 to −3 were calculated, in a supercell of 48 atoms whose images lie 11.1 Å apart. There, at one mean-value k-point, away from Γ, VASP relaxed 30 defect structures with PBEsol, and then, with r²SCAN+rVV10, the best at each charge that the defect held. A relaxation stops, often at its first step in the second functional, once it is predicted to gain under 4 meV more in the first or 8 meV in the second, and that gain is counted. One that runs out of steps may have up to 50 meV left. The size correction (after Kumagai and Oba) uses a static permittivity of 13.1 to 14.5 by axis, from our DFT code's perturbation theory with r²SCAN. That functional gives this crystal a direct gap of only 0.21 eV, so the permittivity is a rough one, from a coarse k-mesh that avoids the points of high symmetry.", "VASP then ran HSE06 on three of the defect's structures and on the perfect cell, with the atoms held. Those are the states that were stable in r²SCAN or might become so, and the hybrid hasn't tested any other charge. The valence-band top is the perfect cell's highest level, moved by HSE06's own step from its k-point to the true top, and the gap of 0.5 eV is HSE06's by our DFT code. The step from the perfect cell's highest filled level to the valence-band top is 0.32 eV, by two HSE06 runs in our DFT code on r²SCAN+rVV10's structures: the perfect supercell at its one k-point, and the crystal's own cell on a k-mesh. Having only one k-point shifts that level, usually downwards through the exact exchange, and counting the step from it cancels that error.", "As the Fermi level rises through the gap, the defect's charge goes from 0 to −1. (0/−1) isn't settled: at a charge of 0, a further hole may well be held like the one before it, but this method can't show by how much. It isn't known whether the defect can turn positive.", "Counting from the valence-band top, the study from r²SCAN+rVV10's energies, in the same gap, has (0/−1) at 0.26 eV.", "At a charge of −1, with two unpaired electrons and 82% of the atoms' spin on one Ni, it has 4 As at 2.38 Å, where In had 4 As at 2.63 Å.", "These further numbers aren't settled. By HSE06's own states, at +1, 0 and −1, (0/−1) lies 0.02 eV inside the valence band. The energy of so spread a hole depends on the cell. At its one k-point, the perfect crystal's highest filled level lies 0.32 eV below the valence-band top, and the hole gains up to 0.10 eV by exchange with itself.", "The remaining notes are on the crystal's structure and ground state.", "The crystal lies 7 meV per atom above another structure of this formula, a measured one (COD 1537448) in space group F-43m.", "In r²SCAN+rVV10, a gap as narrow as this crystal's is often half the real one, or less."]}, "run_times": {"this_property": ["Our DFT code, r²SCAN single point, 2 runs (4 atoms): 6 s (108 k-points) and 10 s (486 k-points) on 4 vCPUs (Intel Xeon).", "Our DFT code, r²SCAN single point with band energies, 3 runs (4 atoms): from 6 s (245 k-points, bands at 3 k-points) to 14 s (245 k-points, bands at 112 k-points) on 4 vCPUs, summing to 28 s.", "Our DFT code, HSE06 single point (4 atoms, 196 k-points): 16 s on 16 vCPUs (AMD EPYC).", "Our DFT code, HSE06 single point with band energies (4 atoms, 196 k-points, bands at 3 k-points): 43 s on 16 vCPUs (AMD EPYC).", "Our DFT code, r²SCAN DFPT permittivity and Born charges with their ground state (4 atoms, 75 k-points): 95 s on 4 vCPUs (AMD EPYC).", "Our DFT code, r²SCAN DFPT Γ-point phonons with their ground state (4 atoms, 75 k-points): 3.8 min on 4 vCPUs (AMD EPYC).", "pydefect, finite-size charge corrections, 35 runs: 2 to 4 s each on 4 vCPUs, summing to 75 s.", "Our DFT code, HSE06 single point of the perfect supercell for the step to the valence-band top (48 atoms, 1 k-point): 99 s on 16 vCPUs (Intel Xeon).", "Our DFT code, HSE06 single point with band edges for the step to the valence-band top (4 atoms, 196 k-points): 11 s on 16 vCPUs (Intel Xeon).", "Its runs, timed or not, include those on the perfect crystal, and the semilocal search for the defect's structures."]}}